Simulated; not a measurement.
{"formula": "Mg3MnSe4", "space_group": "P2/c", "property": "band gap", "method": {"name": "HSE06, without phonons or spin–orbit coupling", "program": "dft", "known_error": "In our tests on eight chalcogenides of divalent manganese, HSE06 missed the measured gap by 0.3 eV on average, and was about 1 eV too narrow in the one oxide."}, "notes": ["Whether the gap is direct is judged in the zone of the magnetic cell, which is twice as large as the crystal's primitive cell and folds its bands.", "The remaining notes are on the crystal's structure and ground state.", "r²SCAN can choose the wrong magnetic order, or give one to a crystal that really has none."], "values": {"band_gap_eV": 2.37, "gap_type": "indirect", "least_direct_gap_eV": 2.72}, "structure": {"cell": {"a": 6.693, "b": 7.734, "c": 6.694, "beta": 109.42}, "sites": [["Mg", "2e", 0, 0.1248, 0.25], ["Mg", "2e", 0, 0.6254, 0.25], ["Mg", "2f", 0.5, 0.3747, 0.25], ["Mn", "2f", 0.5, 0.8747, 0.25], ["Se", "4g", 0.2504, 0.3746, 0.5005], ["Se", "4g", 0.2512, 0.1243, 0.9999]], "relaxed_in": "r²SCAN", "starting_structure": "a calculated one from the Alexandria database"}, "ground_state": {"method": "r²SCAN", "program": "dft", "energy_above_hull_meV_per_atom": 25, "band_gap_eV": 1.99, "magnetic_order": "antiferromagnetic"}, "notes_on_the_results": {"notes": ["The remaining notes are on the crystal's structure and ground state.", "Another structure of this formula, one built by analogy with a form of Cd₃MnSe₄, in space group Pmn2_1, lies 17 meV per atom below the crystal."]}, "run_times": {"this_property": ["HSE06 single point with band energies (32 atoms, 12 k-points, bands at 4 k-points, spin-polarised): 63 s on 32 vCPUs (AMD EPYC).", "PBEsol+U single point (32 atoms, 9 k-points, spin-polarised): 19 s on 4 vCPUs (Intel Xeon).", "HSE06 single point (32 atoms, 12 k-points, spin-polarised): 53 s on 32 vCPUs (AMD EPYC).", "Together these used 63 vCPU-minutes."]}}